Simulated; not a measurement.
{"property": "core-level binding energies and their shifts (XPS)", "surface": "bare Si(100), with buckled dimers (p(2×2))", "species": "Mo(CO)6 (hexacarbonylmolybdenum), after a reaction on the surface. It is split into C5MoO5 (bonded to the surface's Si) and CO (bonded to the surface's Si). Within the adsorbate 1 Mo–C bond opened.", "structure_from": "r²SCAN+rVV10 in our DFT code relaxed it, after a search with a learned potential. That search was for the whole adsorbate and met this product on the way, so other products may lie lower, and the barrier to it wasn't calculated. In that functional it lies at -1.81 eV from the clean slab and the free adsorbate.", "series": ["Core levels of the products of the adsorption of the metal carbonyls on bare Si(100), with buckled dimers (p(2×2)), changing the metal", "Core levels of the products of the adsorption of compounds of Mo on bare Si(100), with buckled dimers (p(2×2)), changing the ligands", "Core levels of the products of the adsorption of Mo(CO)6 on the bare (100) faces of group IV, changing the crystal", "Core levels of the products of the adsorption of Mo(CO)6 on Si(100), changing how the surface is ended"], "slab": "The slab was cut from the bulk crystal, with 7 atomic layers and an H-capped back. The lowest 2 layers and their H are held. Here its cell has 56 Si, 16 H, Mo, 6 C and 6 O in all, on 1.18 nm², which makes 0.85 of the added species per nm². The p(2×2) buckling stands in for the real face's closely related c(4×2).", "definition": "A binding energy is the energy that takes one electron out of that atom's core shell, with the other electrons relaxed and the nuclei held, as in the main line of an X-ray photoelectron spectrum (XPS). It counts from the clean face's vacuum level, with the substrate's own lines held where they are on the clean face, as spectra are aligned in practice. A measured spectrum counts from the sample's Fermi level, and so lies several eV lower, so it's the distances between the lines here, the substrate's included, that compare with one. A shift is this line less the other, so that a positive one is a higher binding energy. Its initial-state part is the change in the depth of the shell's Kohn–Sham level without a hole, and its final-state part is the rest, which is negative where the hole is better screened. Satellites, multiplets and vibrations are left out.", "method": "Plane-wave PAW DFT in VASP 6.6.1, in r²SCAN, HSE06 and PBEsol, all on that one structure, with a cutoff of 450 eV, real-space projectors, Gaussian smearing of 0.05 eV, a shifted 2×2 mesh, and the Coulomb kernel cut off across the vacuum. The PAW files are Si_GW, H, Mo_sv, C and O. Each energy is the difference of two self-consistent total energies, with and without the hole (ΔSCF). The hole is spherical and has no spin, and the rest of the core is frozen. The runs have no spin. The electron leaves the slab. Our own classical correction turns the thin slab, with a hole in every cell, into a thick solid with one hole. It treats the hole as a charge in a layered dielectric (after Komsa and Pasquarello, Phys. Rev. Lett. 110, 095505, 2013), whose permittivity is the slab's own answer to a field in r²SCAN. With a hole the bands' fillings are held, with few or no empty bands, so VASP's warnings of too few bands and of their order are expected. The energy is minimised until a step gains under 3 meV, or for at most 16 steps (twice, if those still gain over 30), in PBEsol from the ground state's orbitals, and then in each other functional from the last one's. That aims at the state which grows out of the ground state, though where the hole pulls an empty level down, electrons can drift into it. HSE06 took one point of that mesh, plus r²SCAN's change from there to the whole mesh. Charges are Bader's, from critic2, and count the hole's own. They're only a rough guide to a shift, since a hole makes its atom's basin swell, and the border between two atoms of one element moves easily. So a species' gain of Bader electrons overstates what the hole draws from the slab, most of all where its atom is bonded to the surface. A bond here is a distance within about 0.4 Å of the sum of two covalent radii.", "scale": "", "known_errors": "Our lab check was on bare and ended faces of Si, Ge, diamond and SiC, small organic molecules on Si and Ge, and bare III–V faces. r²SCAN missed 31 measured shifts between two lines of one element in one sample by 0.12 eV on average, or 25% of their mean size (HSE06 by 0.12 eV and PBEsol by 0.14 eV), and by 0.6 at most, and had the right sign in 24 of the 25 of 0.2 eV or more. It missed 6 distances between lines of unlike elements by 0.17 eV on average, or 0.06% (HSE06 by 0.16 eV and PBEsol by 0.24 eV), and by 0.3 at most. In a change of those from one species or surface to another it missed by 0.23 eV, or 25% of the changes' mean size. That met our own marks. It had no case like this one, with such a species on this sort of substrate, so these values' errors may be larger. A transition metal's own line in a compound is less sure: r²SCAN missed 6 measured shifts of Ti, Cr, Fe and Co between gases by 0.45 eV on average, or 18% (HSE06 by 0.30 eV). The scale of Mo is set in a metallic crystal, and carries over to other materials less well. On such scales r²SCAN's binding energies of gases were off from measurements by -0.1 to +0.1 eV for Sn, -1.2 to -0.3 eV for Ti, -1.1 to -0.3 eV for Cr, +0.3 to +0.4 eV for Fe and +0.2 to +0.9 eV for Co (at most 0.3%), and no other element was tested. A distance between such a line and another element's has that error too, and shifts between like compounds should be surer. On the molecules by which we chose the PAW files, r²SCAN's shifts differed on average from those of all-electron PySCF, whose whole core relaxes, by 0.17 eV for Mo (3%; 4 molecules; 0.04 eV in the final-state part alone), 0.03 eV for O (2%; 8 molecules; 0.05 eV in the final-state part alone), 0.05 eV for C (1%; 10 molecules; 0.03 eV in the final-state part alone) and 0.18 eV for Si (7%; 6 molecules; 0.11 eV in the final-state part alone). In tests on a few insulators and semiconductors, a line moved by 0.03 eV on average and 0.16 at most with the holes twice as far apart, at the same coverage (21 holes, in PBEsol); by 0.03 eV on average and 0.10 at most with a thicker slab (9 holes, in PBEsol); by 0.01 eV on average and 0.08 at most with a finer k-mesh (15 holes, in PBEsol); by 0.03 eV on average and 0.13 at most with a cutoff of 600 eV and exact projectors (9 holes, in r²SCAN). No shift of a surface species from a free molecule was checked against measurements, and such a one also has the error of the face's vacuum level. The lines are for this coverage, and include the field of the species in the other cells. In three PBEsol tests outside metals, a quarter of the coverage moved a line by 0.14 to 0.37 eV, or 14 to 27% of the species' change to the vacuum level. A line also depends on its structure: bonds 0.02 Å shorter moved one molecule's Hf 4f by 0.22 eV.", "substrate": {"about": "Its own lines are of a hole on one atom near the clean slab's middle, which is only 4 Å under its outermost atoms, moved by their initial-state shifts to the mean of that element's atoms there.", "binding_energy_eV": {"Si 2p3/2": {"r²SCAN": 104.24, "HSE06": 104.29, "PBEsol": 104.34}}, "standard_deviation_of_those_atoms'_levels_in_r²SCAN_eV": {"Si": 0.17}, "electronic_permittivity_in_the_slab's_middle_in_r²SCAN": 12.5, "change_of_the_vacuum_level_from_the_clean_face's_in_r²SCAN_eV": -0.03}, "lines": [{"line": "Mo 3d5/2", "atom": "Mo1", "which_is": "Mo in C5MoO5, bonded to 5 C, and to Si of the surface", "atoms_like_it_with_itself": 1, "bond_lengths_ang": {"C": [1.94, 2.01, 2.04, 2.05, 2.1], "surface Si": [2.64]}, "height_over_the_clean_face's_outermost_heavy_atom_ang": 2.2, "binding_energy_eV": {"r²SCAN": 233.37, "HSE06": 233.46, "PBEsol": 233.2}, "shifts": [{"from": "free Mo(CO)6's Mo bonded to 6 C", "eV": {"r²SCAN": -1.48, "HSE06": -1.39, "PBEsol": -1.59}, "initial-state_part_in_r²SCAN_eV": 0.18, "final-state_part_in_r²SCAN_eV": -1.66}], "in_r²SCAN": {"bader_charge_without_and_with_the_hole_e": [1.28, 0.93], "species'_gain_of_bader_electrons_with_the_hole": 0.4, "correction_for_the_hole's_images_already_included_eV": 2.87}}, {"line": "O 1s", "atom": "O2", "which_is": "O in C5MoO5, bonded to C, and to Si of the surface", "atoms_like_it_with_itself": 1, "bond_lengths_ang": {"C": [1.2], "surface Si": [1.91]}, "height_over_the_clean_face's_outermost_heavy_atom_ang": 1.2, "binding_energy_eV": {"r²SCAN": 538.65, "HSE06": 538.59, "PBEsol": 538.59}, "shifts": [{"from": "free Mo(CO)6's O bonded to C", "eV": {"r²SCAN": -1.14, "HSE06": -1.2, "PBEsol": -1.2}, "initial-state_part_in_r²SCAN_eV": 0.76, "final-state_part_in_r²SCAN_eV": -1.9}], "in_r²SCAN": {"bader_charge_without_and_with_the_hole_e": [-1.36, -0.84], "species'_gain_of_bader_electrons_with_the_hole": 0.27, "correction_for_the_hole's_images_already_included_eV": 2.76}}, {"line": "C 1s", "atom": "C3", "which_is": "C in CO, bonded to O, and to Si of the surface", "atoms_like_it_with_itself": 1, "bond_lengths_ang": {"O": [1.14], "surface Si": [1.85]}, "height_over_the_clean_face's_outermost_heavy_atom_ang": 1.0, "doubt": "Its energy was slow to settle, probably as electrons drifted into a level that the hole pulls down. So every functional's value may include some or all of that transfer, and a measured line may be split, or lie higher. ", "binding_energy_eV": {"r²SCAN": 291.75, "HSE06": 292.32, "PBEsol": 291.51}, "shifts": [{"from": "free Mo(CO)6's C bonded to O and Mo", "eV": {"r²SCAN": -1.65, "HSE06": -1.45, "PBEsol": -1.89}, "initial-state_part_in_r²SCAN_eV": 1.32, "final-state_part_in_r²SCAN_eV": -2.97}], "in_r²SCAN": {"bader_charge_without_and_with_the_hole_e": [0.65, 0.03], "species'_gain_of_bader_electrons_with_the_hole": 0.86, "correction_for_the_hole's_images_already_included_eV": 2.45}}, {"line": "O 1s", "atom": "O4", "which_is": "O in C5MoO5, bonded to C", "atoms_like_it_with_itself": 3, "bond_lengths_ang": {"C": [1.15]}, "height_over_the_clean_face's_outermost_heavy_atom_ang": 1.9, "binding_energy_eV": {"r²SCAN": 538.33, "HSE06": 538.37, "PBEsol": 538.24}, "shifts": [{"from": "free Mo(CO)6's O bonded to C", "eV": {"r²SCAN": -1.46, "HSE06": -1.43, "PBEsol": -1.56}, "initial-state_part_in_r²SCAN_eV": 0.14, "final-state_part_in_r²SCAN_eV": -1.6}], "in_r²SCAN": {"bader_charge_without_and_with_the_hole_e": [-1.17, -0.71], "species'_gain_of_bader_electrons_with_the_hole": 0.29, "range_of_the_like_atoms'_initial-state_shifts_from_this_one_eV": [-0.33, 0.0], "correction_for_the_hole's_images_already_included_eV": 2.85}}, {"line": "O 1s", "atom": "O5", "which_is": "O in C5MoO5, bonded to C", "atoms_like_it_with_itself": 1, "bond_lengths_ang": {"C": [1.14]}, "height_over_the_clean_face's_outermost_heavy_atom_ang": 3.6, "doubt": "Its energy was slow to settle, probably as electrons drifted into a level that the hole pulls down. So every functional's value may include some or all of that transfer, and a measured line may be split, or lie higher. ", "binding_energy_eV": {"r²SCAN": 538.68, "HSE06": 538.79, "PBEsol": 538.57}, "shifts": [{"from": "free Mo(CO)6's O bonded to C", "eV": {"r²SCAN": -1.1, "HSE06": -1.0, "PBEsol": -1.23}, "initial-state_part_in_r²SCAN_eV": 0.53, "final-state_part_in_r²SCAN_eV": -1.63}], "in_r²SCAN": {"bader_charge_without_and_with_the_hole_e": [-1.14, -0.69], "species'_gain_of_bader_electrons_with_the_hole": 0.41, "correction_for_the_hole's_images_already_included_eV": 2.89}}, {"line": "C 1s", "atom": "C6", "which_is": "C in C5MoO5, bonded to O and Mo", "atoms_like_it_with_itself": 5, "bond_lengths_ang": {"O": [1.15], "Mo": [2.04]}, "height_over_the_clean_face's_outermost_heavy_atom_ang": 2.0, "doubt": "Its energy was slow to settle, probably as electrons drifted into a level that the hole pulls down. So every functional's value may include some or all of that transfer, and a measured line may be split, or lie higher. ", "binding_energy_eV": {"r²SCAN": 291.82, "HSE06": 292.22, "PBEsol": 291.74}, "shifts": [{"from": "free Mo(CO)6's C bonded to O and Mo", "eV": {"r²SCAN": -1.58, "HSE06": -1.54, "PBEsol": -1.66}, "initial-state_part_in_r²SCAN_eV": 0.16, "final-state_part_in_r²SCAN_eV": -1.74}], "in_r²SCAN": {"bader_charge_without_and_with_the_hole_e": [0.88, 0.31], "species'_gain_of_bader_electrons_with_the_hole": 0.34, "range_of_the_like_atoms'_initial-state_shifts_from_this_one_eV": [-0.16, 0.39], "correction_for_the_hole's_images_already_included_eV": 2.85}}, {"line": "O 1s", "atom": "O7", "which_is": "O in CO, bonded to C", "atoms_like_it_with_itself": 1, "bond_lengths_ang": {"C": [1.14]}, "height_over_the_clean_face's_outermost_heavy_atom_ang": 1.9, "doubt": "Its energy was slow to settle, probably as electrons drifted into a level that the hole pulls down. So every functional's value may include some or all of that transfer, and a measured line may be split, or lie higher. ", "binding_energy_eV": {"r²SCAN": 538.51, "HSE06": 538.72, "PBEsol": 538.32}, "shifts": [{"from": "free Mo(CO)6's O bonded to C", "eV": {"r²SCAN": -1.27, "HSE06": -1.07, "PBEsol": -1.47}, "initial-state_part_in_r²SCAN_eV": 1.3, "final-state_part_in_r²SCAN_eV": -2.57}], "in_r²SCAN": {"bader_charge_without_and_with_the_hole_e": [-1.06, -0.69], "species'_gain_of_bader_electrons_with_the_hole": 0.78, "correction_for_the_hole's_images_already_included_eV": 2.52}}, {"line": "Si 2p3/2", "atom": "Si8", "which_is": "surface Si bonded to 3 Si, and to Mo of the species", "atoms_like_it_with_itself": 1, "bond_lengths_ang": {"Si": [2.38, 2.38, 2.44], "species Mo": [2.64]}, "height_over_the_clean_face's_outermost_heavy_atom_ang": -0.1, "binding_energy_eV": {"r²SCAN": 104.46, "HSE06": 104.58, "PBEsol": 104.59}, "shifts": [{"from": "the substrate's own line", "eV": {"r²SCAN": 0.22, "HSE06": 0.29, "PBEsol": 0.25}, "initial-state_part_in_r²SCAN_eV": 0.28, "final-state_part_in_r²SCAN_eV": -0.06}], "in_r²SCAN": {"bader_charge_without_and_with_the_hole_e": [0.21, -1.07], "correction_for_the_hole's_images_already_included_eV": 2.56}}, {"line": "Si 2p3/2", "atom": "Si9", "which_is": "surface Si bonded to 3 Si, and to O of the species", "atoms_like_it_with_itself": 1, "bond_lengths_ang": {"Si": [2.36, 2.36, 2.42], "species O": [1.91]}, "height_over_the_clean_face's_outermost_heavy_atom_ang": -0.4, "binding_energy_eV": {"r²SCAN": 105.22, "HSE06": 105.33, "PBEsol": 105.24}, "shifts": [{"from": "the substrate's own line", "eV": {"r²SCAN": 0.98, "HSE06": 1.04, "PBEsol": 0.9}, "initial-state_part_in_r²SCAN_eV": 0.89, "final-state_part_in_r²SCAN_eV": 0.09}], "in_r²SCAN": {"bader_charge_without_and_with_the_hole_e": [0.2, -0.54], "correction_for_the_hole's_images_already_included_eV": 2.49}}, {"line": "Si 2p3/2", "atom": "Si10", "which_is": "surface Si bonded to 3 Si, and to C of the species", "atoms_like_it_with_itself": 1, "bond_lengths_ang": {"Si": [2.39, 2.39, 2.44], "species C": [1.85]}, "height_over_the_clean_face's_outermost_heavy_atom_ang": -0.5, "binding_energy_eV": {"r²SCAN": 105.27, "HSE06": 105.35, "PBEsol": 105.27}, "shifts": [{"from": "the substrate's own line", "eV": {"r²SCAN": 1.03, "HSE06": 1.06, "PBEsol": 0.93}, "initial-state_part_in_r²SCAN_eV": 0.81, "final-state_part_in_r²SCAN_eV": 0.22}], "in_r²SCAN": {"bader_charge_without_and_with_the_hole_e": [0.17, -0.37], "correction_for_the_hole's_images_already_included_eV": 2.5}}], "agreement_of_the_functionals": {"shifts_whose_sign_they_agree_on": 10, "shifts_whose_sign_they_disagree_on": 0, "their_mean_span": "0.19 eV, or 16% of the shifts' mean size"}, "clean_face's_top_atoms'_binding_energies_in_r²SCAN_eV": ["Si bonded to 3 Si, 0.0 Å deep: 103.74", "Si bonded to 4 Si, 1.5 Å deep: 104.27", "Si bonded to 3 Si, 0.7 Å deep: 104.46"], "structure": {"about": "In Å, with z along the outward normal. The atoms with lines are numbered, and the rest of the species and the slab's nearest atoms follow.", "cell_ang": [[10.872, 0.0, 0.0], [0.0, 10.872, 0.0], [0.0, 0.0, 25.0]], "atoms": ["Mo1 0.00 0.00 0.00", "O2 -2.07 2.15 -0.98", "C3 3.36 -3.29 -1.14", "O4 2.37 2.12 -0.28", "O5 1.98 -2.11 1.45", "C6 -1.39 -1.48 -0.21", "O7 3.87 -3.82 -0.28", "Si8 0.95 -0.88 -2.30", "Si9 -2.73 2.82 -2.64", "Si10 2.66 -2.58 -2.70", "O -2.15 -2.32 -0.39", "C 1.29 -1.37 0.93", "C -1.26 1.31 -0.70", "C -0.62 0.56 1.83", "O -0.99 0.87 2.87", "C 1.51 1.37 -0.13", "Si -0.82 3.74 -3.66", "Si -3.65 0.90 -3.66", "Si -0.67 -1.89 -3.72", "Si 1.97 0.76 -3.71", "Si 1.75 -4.56 -3.69", "Si 4.64 -1.67 -3.69", "Si -4.40 4.48 -2.10", "Si -1.46 -3.94 -2.93", "Si 4.02 1.54 -2.92", "Si 0.59 -3.20 -5.22", "Si 3.28 -0.50 -5.21", "Si -4.87 2.24 -5.16", "Si -2.15 4.95 -5.16", "Si 4.83 3.61 -3.60", "Si -3.53 -4.74 -3.61"]}, "run_times": ["the ground state of a slab in VASP, in PBEsol and then r²SCAN, with its answer to a field (85 atoms): 746 s on 16 vCPUs (AMD EPYC).", "the ground state of a slab in VASP, in PBEsol and then r²SCAN and then HSE06 (85 atoms): 788 s on 16 vCPUs (AMD EPYC).", "a core hole of a slab in VASP, in PBEsol and then r²SCAN, 10 runs (85 atoms): 251 to 503 s each on 16 vCPUs (AMD EPYC, Intel Xeon).", "a core hole of a slab in VASP, in PBEsol and then r²SCAN and then HSE06, 10 runs (85 atoms): 393 to 767 s each on 16 vCPUs (AMD EPYC, Intel Xeon)."]}